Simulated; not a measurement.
{"formula": "HgCoNpO6", "space_group": "P-31c", "property": "refractive index and optical absorption", "method": {"name": "r²SCAN+U by independent particles, moved to HSE06's gap, without excitons, local fields, phonons or spin–orbit coupling", "program": "dft", "known_error": "In our test on pyrite, in which so large a shift was set by d levels, this method put the edge of absorption over 1 eV too high."}, "notes": ["The onsets share the error of HSE06's gap. In our three tests on gaps that end in an empty f level, HSE06 without spin–orbit coupling lay 0 to 1.1 eV above the measured optical gap.", "The remaining notes are on the crystal's structure and ground state.", "The ground state's two gaps alone don't show whether spin–orbit coupling has inverted the bands.", "In a compound of low-spin Fe, Co or Ni without moments, the gap in r²SCAN+U can be too wide as well as too narrow.", "With spin–orbit coupling a gap in r²SCAN+U is usually too narrow, unless the bands are inverted, so it needn't be nearer the real one than the gap without."], "caution": "Some of these results are doubtful; see the notes after them.", "values": {"refractive_index_at_long_wavelengths": 2.46, "electronic_permittivity": 6.05, "refractive_index_at_589_nm": 2.75, "refractive_index_at_589_nm_by_polarisation": {"across c": 2.87, "along c": 2.51}, "birefringence_at_long_wavelengths": 0.214, "birefringence_at_589_nm": 0.366, "abbe_number": null, "onset_of_direct_absorption_at_1_per_μm_eV": 2.08, "onset_above_band_gap_eV": 0.05, "onset_of_direct_absorption_at_10_per_μm_eV": 3.2, "direct_absorption_at_589_nm_per_μm": 1.6, "efficiency_of_an_ideal_solar_cell_0.5_μm_thick_by_direct_absorption_percent": 20.2}, "structure": {"cell": {"a": 5.176, "c": 9.882}, "sites": [["Hg", "2b", 0, 0, 0], ["Co", "2c", "1/3", "2/3", 0.25], ["Np", "2d", "2/3", "1/3", 0.25], ["O", "12i", 0.0159, 0.3705, 0.1432]], "relaxed_in": "r²SCAN+U (U = 2.3 eV on Co)", "starting_structure": "a calculated one from the Alexandria database"}, "ground_state": {"method": "r²SCAN+U", "program": "dft", "energy_above_hull_meV_per_atom": 104, "magnetic_order": "none"}, "notes_on_the_results": {"notes": ["The shift to HSE06's gap, of 1.59 eV, is probably set by d or f levels. It would then be false for the other transitions, and this spectrum far from the real one.", "Every transition is moved up by 1.59 eV, which makes the least direct gap 2.03 eV, as in HSE06. That is also its band gap.", "The transition across r²SCAN+U's least direct gap, at Γ, is forbidden or nearly so: its Kane energy 2|p|²/m is under 0.01 eV. No transition at that point up to 3.0 eV higher has a mean Kane energy of 1 eV.", "Some polarisation reaches 1 per μm at 2.07 eV, and at 2.29 eV all of them do, a spread of 0.22 eV. By axis, it is first reached at 2.07 eV across c and 2.29 eV along c.", "Up to 9 eV, the mean ε₂, smoothed by 0.1 eV, has 5 peaks, of which the lowest in energy and the most prominent are 1.1 at 2.5 eV, 3.4 at 3.5 eV, 4.7 at 4.1 eV and 8.2 at 6.9 eV.", "Light of 589 nm lies above the direct gap, so the index there is the real part of a complex one, which we haven't tested and which can change fast with the wavelength. The mean index rises by 0.0575 from 656 to 486 nm, for an Abbe number of 30.5, which doesn't count, since the crystal absorbs at or near those wavelengths.", "Sunlight (AM1.5G) offers 13.9 mA/cm² above the band gap of 2.03 eV, of which a film 500 nm thick on a mirror, with no reflection at its front, absorbs 12.7. With only the radiative loss of a perfect absorber with that gap, a film's efficiency would be 20.2%. That is as uncertain as the absorption near the edge.", "The shift exceeds the gap that it corrects, so the strength of the absorption near the edge is uncertain. With an empty 5f shell, the real absorption can begin far under HSE06's gap. UO₃'s begins about 1 eV under it (Wei et al., Chem. Sci. 16, 6744, 2025), and uranyl salts absorb from 2.5 eV (Skrodzki et al., Sci. Rep. 8, 11629, 2018), though our HSE06 gives UO₂F₂ a gap of 5.0 eV. If p, d or f levels of Hg and Np form a band edge, spin–orbit coupling mixes them, which can brighten a weak or forbidden transition, though not one that parity forbids, and can shrink the spread between polarisations. r²SCAN+U misplaces the f levels of Np, so the transitions from or to them are unreliable.", "Spin–orbit coupling, which is left out, narrows the least direct gap by 0.40 eV, and may move the onsets by as much. The absorption at 589 nm could then be much stronger. A solar cell's efficiency could be far from this one.", "If this gap lies between the filled and the empty d levels of Co, HSE06 may overstate it, since in pyrite it sets such levels over 1 eV farther apart than GW does (Zhang and Jiang, 2021, Front. Chem. 9, 747972). The onsets would then be too high, and the index too low."]}, "run_times": {"this_property": ["HSE06 single point with band energies (18 atoms, 75 k-points, bands at 3 k-points): 92 s on 16 vCPUs (AMD EPYC).", "r²SCAN+U single point with independent-particle optics, 2 runs (18 atoms, 196 k-points): 21 s (1 k-point for the optics, 55 empty bands) and 10 min (86 empty bands, k·p interpolation between the k-points) on 4 vCPUs (AMD EPYC).", "Together these used 66 vCPU-minutes."]}}